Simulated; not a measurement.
{"material": "amorphous SiO₂/largely crystalline HfO₂ with an oxide layer of 75% Zr and 25% Lu", "family": "dipole layers between amorphous silica and largely crystalline hafnia", "design": {"dopant": "Zr", "codopant": "Lu", "share": 25}, "added_cations_1e14_per_cm2": {"Lu": 1.81, "Zr": 5.44}, "method": "Learned potentials made this structure. NEP89 quenched the two films, and PET-MAD relaxed them, and then, with every mass set to 25 u, melted the middle of the stack at 5000 K, held it at 3200 K for 4.5 ps, cooled it to 1400 K in 9 ps and then to 100 K, and relaxed it. r²SCAN at 500 eV (PAW, Γ point, dipole correction) then relaxed it for up to 12 steps, towards 0.12 eV/Å. Atoms tagged 0 stayed where the potentials put them, and those tagged 2 moved as one body. The undoped stacks' and crystalline oxides' values were calculated beforehand in the DFT code, with the same PAW files. A threshold shift is the vacuum step of a blank, which is the same stack with a layer of HfO₂, less this stack's.", "check_against_measurements": "This method missed its check: for six elements, differences between mean shifts were 0.32 V off, where 0.25 was allowed and predicting no change gives 0.44. That supports a large change's direction, and not its size. The other quantities are unchecked. No measured shift was compared for Lu. No measured shift was compared for Zr.", "limits": "There is no silicon channel, gate metal or fixed charge, and the layer was put at the interface by hand. The potentials have no explicit long-range electrostatics. PET-MAD's energies favour large dipoles more than r²SCAN's do, so it probably exaggerates differences between layers. The slab's free faces can set its gap. The melt's height is fixed by an assumed volume for each oxide, which the added thickness mostly repeats.", "note": "This is one small glass. Its step scatters from glass to glass by 0.6 to 1.2 V, depending on the layer, so only the mean of many is a prediction. A state's shares are as the DFT code divides it among the atoms, and another division would give other shares.", "zero_of_the_shifts": "The blank only adds HfO₂ to HfO₂, which should shift nothing, yet its vacuum step lies 0.26 ± 0.05 V from that of the stack with no layer, for an unknown cause. So the zero of these shifts is unsure by about that much, and those from the blank were mostly more negative than the measured ones. This layer's mean shift is negative from the blank and positive from the stack with no layer, so the calculation doesn't show which way it moves a threshold.", "threshold_shift_of_all_cells_V": {"mean": -0.093, "standard_error": 0.061, "cells": 127, "mean_from_the_stack_with_no_layer": 0.165}, "r2SCAN": {"vacuum_step_hafnia_less_silica_eV": -1.631, "slab_gap_eV": 4.073, "highest_filled_state_shares": {"Si": 0.0, "O": 0.94, "Hf": 0.04, "Zr": 0.0, "Lu": 0.01}, "lowest_empty_state_shares": {"Si": 0.0, "O": 0.43, "Hf": 0.51, "Zr": 0.05, "Lu": 0.0}, "threshold_shift_V": -0.164, "largest_force_left_eV_per_angstrom": 0.116, "dopants": {"Lu": {"effective_coordination_number": 6.03, "oxygen_bond_angstrom": 2.284, "share_of_its_oxygens_on_Si": 0.29, "share_of_its_oxygens_on_Hf": 0.71}, "Zr": {"effective_coordination_number": 5.08, "oxygen_bond_angstrom": 2.059, "share_of_its_oxygens_on_Si": 0.52, "share_of_its_oxygens_on_Hf": 0.58}}, "Si_O_Si_bridges": 40, "oxygens_on_one_Si": 16, "O_O_bonds": 0}, "structure_from_the_learned_potentials": {"cell_angstrom": [10.5, 10.5, 29.0], "elements": "Si O O Si O O Si O O O O O O O O O O O Si Si O Si O O O O Si Si O O Si O O Si Si O Si O Si Si O O O O Si Si O O O O O O O Si Si O O O Si Si Si O O Si O O O Si O O O Si O O O O Hf O O O O Hf O O O O Hf O O O O O O Hf O Hf O O Hf O O O O Hf Hf Hf Hf Hf O Hf Hf Hf Hf O Hf Hf Hf O Hf O O O O Hf O Hf O O O O O O O O O O Hf O O Hf O Hf O O O Zr Lu O O O O O Zr O O O Zr O Zr O O Zr Zr O O O Lu", "tags": "00100110100011011001000010011011101100100111100001101101110010010111010111121121111211222212122221221222112121112122112211122111221212221122211211111111111111111111111", "positions_angstrom": [[9.808, 4.388, 6.037], [6.827, 3.411, 7.831], [9.897, 6.96, 13.111], [0.954, 9.727, 6.484], [6.502, 7.398, 5.489], [5.115, 6.84, 9.834], [2.938, 4.445, 9.108], [2.878, 5.903, 8.393], [7.796, 7.69, 9.818], [0.759, 0.532, 5.499], [5.803, 4.938, 6.041], [9.678, 7.114, 7.492], [6.56, 7.827, 12.06], [4.214, 1.546, 12.849], [9.866, 4.404, 7.652], [3.149, 8.417, 9.213], [8.083, 2.538, 11.298], [4.779, 7.23, 7.326], [6.358, 0.833, 6.473], [8.427, 8.756, 15.875], [8.28, 4.0, 5.643], [10.03, 7.358, 5.929], [0.396, 3.266, 5.544], [7.738, 0.859, 7.371], [6.486, 4.364, 10.21], [0.888, 8.255, 5.803], [6.811, 3.658, 6.234], [0.963, 7.013, 13.529], [1.385, 8.533, 14.009], [4.859, 0.7, 7.189], [0.163, 4.095, 9.021], [0.785, 3.987, 12.526], [6.031, 3.139, 12.568], [3.263, 0.778, 7.623], [5.797, 3.332, 9.156], [2.775, 4.543, 10.729], [3.914, 7.117, 8.669], [10.159, 9.804, 7.506], [5.492, 1.702, 11.824], [6.037, 6.415, 6.684], [4.265, 3.652, 8.65], [6.409, 7.967, 19.956], [5.551, 2.03, 10.206], [1.648, 3.696, 8.54], [6.222, 7.921, 10.432], [0.844, 1.93, 6.349], [7.196, 6.24, 7.842], [6.655, 10.052, 5.492], [10.175, 5.834, 5.363], [10.158, 1.24, 12.018], [0.341, 5.279, 10.163], [2.39, 1.992, 6.912], [1.754, 6.407, 12.252], [3.78, 9.67, 10.079], [7.415, 8.677, 5.886], [2.234, 9.851, 16.208], [10.131, 2.876, 9.897], [3.371, 0.543, 9.239], [9.21, 0.554, 8.018], [8.287, 7.394, 8.261], [9.36, 1.742, 10.708], [6.299, 2.237, 5.628], [8.869, 8.301, 5.241], [1.378, 5.043, 11.448], [10.222, 1.77, 7.549], [7.928, 5.031, 12.285], [3.202, 9.782, 11.561], [7.177, 3.842, 11.581], [7.6, 8.695, 7.528], [9.035, 0.562, 9.636], [2.43, 9.941, 7.153], [8.362, 5.873, 16.245], [6.354, 0.203, 20.053], [6.354, 5.415, 20.001], [4.502, 5.237, 18.009], [6.295, 9.076, 23.747], [4.494, 1.226, 19.434], [3.017, 7.414, 16.397], [2.797, 9.079, 23.749], [1.198, 6.24, 14.962], [7.391, 5.997, 14.949], [9.941, 9.669, 18.499], [9.177, 2.238, 14.913], [4.542, 6.673, 21.745], [9.758, 5.502, 19.837], [6.244, 3.284, 16.276], [4.54, 2.676, 23.321], [9.793, 6.637, 23.706], [1.044, 9.398, 21.936], [2.794, 3.824, 23.759], [3.115, 2.017, 18.214], [6.291, 1.383, 23.692], [9.835, 8.073, 20.028], [2.794, 0.013, 22.216], [1.036, 1.428, 21.736], [6.296, 0.014, 22.219], [4.54, 1.423, 21.735], [1.495, 1.358, 14.398], [9.795, 0.018, 22.222], [9.795, 9.081, 23.754], [6.021, 2.662, 19.374], [4.545, 9.396, 21.93], [8.044, 1.427, 21.74], [4.545, 7.93, 23.326], [2.041, 1.539, 16.519], [8.086, 1.768, 19.624], [1.041, 2.676, 23.326], [4.725, 6.688, 19.504], [6.288, 3.824, 23.749], [0.915, 6.864, 19.553], [8.144, 6.932, 19.641], [10.335, 4.138, 18.149], [8.046, 7.93, 23.326], [8.282, 8.475, 18.254], [6.292, 5.264, 22.225], [2.792, 5.265, 22.231], [6.485, 9.377, 18.469], [0.664, 0.88, 17.971], [1.044, 7.932, 23.331], [9.792, 1.385, 23.696], [1.524, 3.746, 19.22], [2.777, 0.413, 20.166], [4.903, 0.055, 17.83], [9.794, 5.267, 22.232], [8.047, 6.676, 21.744], [4.083, 9.16, 16.449], [2.82, 6.345, 19.985], [8.193, 3.196, 18.048], [8.044, 4.15, 21.939], [8.048, 9.398, 21.934], [4.886, 8.082, 18.032], [2.794, 6.637, 23.702], [9.623, 0.282, 20.113], [2.79, 1.382, 23.687], [1.043, 4.151, 21.944], [6.297, 6.634, 23.696], [7.856, 2.026, 16.308], [1.055, 8.486, 18.238], [4.539, 4.147, 21.934], [8.042, 2.678, 23.326], [9.791, 3.827, 23.758], [1.255, 1.861, 19.656], [3.853, 1.239, 15.58], [1.04, 6.678, 21.748], [0.857, 5.959, 17.732], [6.436, 9.919, 13.89], [2.819, 10.288, 13.529], [3.707, 4.062, 15.09], [4.608, 9.289, 14.475], [6.872, 9.116, 16.281], [9.342, 4.642, 16.331], [6.426, 0.429, 12.196], [7.976, 6.785, 13.184], [5.429, 9.337, 10.11], [6.614, 1.07, 14.96], [9.726, 9.638, 16.329], [4.881, 2.638, 14.687], [9.852, 2.729, 19.715], [0.105, 2.416, 13.562], [7.996, 0.619, 17.916], [7.567, 5.926, 17.722], [6.243, 4.253, 18.154], [1.109, 8.014, 16.167], [8.137, 8.799, 14.218], [1.192, 3.365, 16.612], [9.209, 7.295, 16.108], [2.613, 5.15, 16.511]]}, "structure_after_r2SCAN": {"cell_angstrom": [10.5, 10.5, 29.0], "elements": "Si O O Si O O Si O O O O O O O O O O O Si Si O Si O O O O Si Si O O Si O O Si Si O Si O Si Si O O O O Si Si O O O O O O O Si Si O O O Si Si Si O O Si O O O Si O O O Si O O O O Hf O O O O Hf O O O O Hf O O O O O O Hf O Hf O O Hf O O O O Hf Hf Hf Hf Hf O Hf Hf Hf Hf O Hf Hf Hf O Hf O O O O Hf O Hf O O O O O O O O O O Hf O O Hf O Hf O O O Zr Lu O O O O O Zr O O O Zr O Zr O O Zr Zr O O O Lu", "tags": "00100110100011011001000010011011101100100111100001101101110010010111010111121121111211222212122221221222112121112122112211122111221212221122211211111111111111111111111", "positions_angstrom": [[9.808, 4.388, 6.037], [6.827, 3.411, 7.831], [10.002, 7.044, 12.741], [0.954, 9.727, 6.484], [6.502, 7.398, 5.489], [5.104, 6.873, 9.841], [2.942, 4.436, 9.076], [2.878, 5.903, 8.393], [7.802, 7.688, 9.826], [0.759, 0.532, 5.499], [5.803, 4.938, 6.041], [9.678, 7.114, 7.492], [6.503, 8.052, 11.957], [4.102, 1.664, 12.577], [9.866, 4.404, 7.652], [3.125, 8.422, 9.146], [8.066, 2.536, 11.32], [4.779, 7.23, 7.326], [6.358, 0.833, 6.473], [8.615, 9.042, 15.43], [8.28, 4.0, 5.643], [10.03, 7.358, 5.929], [0.396, 3.266, 5.544], [7.738, 0.859, 7.371], [6.492, 4.393, 10.162], [0.888, 8.255, 5.803], [6.811, 3.658, 6.234], [1.048, 7.147, 13.228], [1.368, 8.677, 13.714], [4.859, 0.7, 7.189], [0.178, 4.152, 8.999], [0.798, 4.256, 12.423], [5.976, 3.182, 12.446], [3.263, 0.778, 7.623], [5.803, 3.365, 9.113], [2.824, 4.554, 10.69], [3.914, 7.117, 8.669], [10.159, 9.804, 7.506], [5.441, 1.75, 11.656], [6.037, 6.415, 6.684], [4.265, 3.652, 8.65], [6.518, 8.302, 19.523], [5.584, 2.033, 10.06], [1.646, 3.663, 8.554], [6.191, 8.011, 10.335], [0.844, 1.93, 6.349], [7.196, 6.24, 7.842], [6.655, 10.052, 5.492], [10.175, 5.834, 5.363], [10.298, 1.403, 11.922], [0.412, 5.406, 10.033], [2.39, 1.992, 6.912], [1.908, 6.613, 11.964], [3.79, 9.671, 9.978], [7.415, 8.677, 5.886], [2.212, 10.028, 15.832], [10.005, 3.023, 9.869], [3.341, 0.574, 9.23], [9.21, 0.554, 8.018], [8.287, 7.394, 8.261], [9.369, 1.814, 10.681], [6.299, 2.237, 5.628], [8.869, 8.301, 5.241], [1.453, 5.206, 11.307], [10.222, 1.77, 7.549], [7.924, 5.089, 12.199], [3.294, 9.718, 11.472], [7.185, 3.87, 11.53], [7.6, 8.695, 7.528], [9.059, 0.602, 9.638], [2.43, 9.941, 7.153], [8.408, 6.2, 15.801], [6.477, 0.546, 19.603], [6.458, 5.749, 19.543], [4.602, 5.518, 17.599], [6.402, 9.461, 23.274], [4.616, 1.557, 18.995], [3.067, 7.572, 16.138], [2.904, 9.464, 23.276], [1.318, 6.364, 14.628], [7.369, 6.42, 14.584], [10.121, 9.945, 18.104], [9.087, 2.396, 14.553], [4.649, 7.058, 21.271], [9.812, 5.809, 19.433], [6.189, 3.516, 15.864], [4.647, 3.06, 22.848], [9.9, 7.022, 23.232], [1.15, 9.783, 21.462], [2.9, 4.209, 23.285], [3.246, 2.454, 17.811], [6.398, 1.768, 23.218], [9.96, 8.372, 19.607], [2.901, 0.398, 21.742], [1.143, 1.812, 21.263], [6.402, 0.399, 21.746], [4.646, 1.808, 21.262], [1.554, 1.548, 14.135], [9.902, 0.402, 21.748], [9.902, 9.466, 23.28], [6.136, 2.993, 18.95], [4.652, 9.781, 21.456], [8.151, 1.812, 21.266], [4.652, 8.314, 22.852], [2.158, 1.804, 16.114], [8.194, 2.067, 19.162], [1.148, 3.06, 22.852], [4.838, 7.003, 19.055], [6.395, 4.209, 23.275], [0.998, 7.1, 19.116], [8.256, 7.264, 19.195], [10.27, 4.43, 17.584], [8.153, 8.315, 22.853], [8.416, 8.786, 17.828], [6.399, 5.649, 21.751], [2.899, 5.65, 21.758], [6.611, 9.685, 18.032], [0.894, 1.121, 17.646], [1.151, 8.316, 22.857], [9.899, 1.77, 23.223], [1.618, 4.262, 18.588], [2.884, 0.803, 19.709], [4.967, 0.319, 17.46], [9.901, 5.652, 21.759], [8.154, 7.06, 21.27], [4.065, 9.396, 16.119], [2.927, 6.616, 19.52], [8.24, 3.475, 17.56], [8.151, 4.534, 21.465], [8.155, 9.783, 21.46], [5.047, 8.347, 17.586], [2.901, 7.021, 23.229], [9.647, 0.588, 19.653], [2.896, 1.767, 23.213], [1.15, 4.536, 21.47], [6.404, 7.019, 23.223], [7.755, 2.194, 15.883], [1.22, 8.736, 17.898], [4.646, 4.532, 21.46], [8.149, 3.063, 22.852], [9.898, 4.211, 23.285], [1.441, 2.331, 19.165], [3.933, 1.105, 15.23], [1.147, 7.063, 21.275], [0.791, 6.29, 17.23], [6.45, 9.898, 13.624], [2.79, 10.384, 13.354], [3.389, 3.705, 15.156], [4.631, 9.29, 14.197], [7.055, 9.387, 15.825], [9.326, 4.928, 15.763], [6.339, 0.464, 11.99], [8.079, 6.97, 12.796], [5.441, 9.388, 9.87], [6.522, 1.211, 14.616], [9.885, 9.905, 15.952], [4.834, 2.652, 14.42], [9.998, 3.028, 19.16], [0.156, 2.67, 13.426], [8.032, 0.895, 17.48], [7.685, 6.217, 17.299], [6.345, 4.551, 17.714], [1.174, 8.129, 15.84], [8.331, 9.032, 13.785], [0.968, 3.47, 16.213], [9.334, 7.564, 15.692], [2.645, 5.253, 16.448]]}, "run_times": ["melt and quench of 2 cells with the learned potential PET-MAD, 64 runs (167 atoms): 2,313 to 8,141 s each on 4 vCPUs (AMD EPYC, Intel Xeon).", "r²SCAN relaxation, 128 runs (167 atoms): 123 to 738 s each on 16 vCPUs (AMD EPYC, Intel Xeon).", "HSE06 single point, 4 runs (167 atoms): 659 to 696 s each on 16 vCPUs (AMD EPYC)."]}